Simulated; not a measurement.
{"property": "migration barrier, by several methods", "host": "GaN", "host_structure": "wurtzite", "defect": "interstitial Al", "charge": 3, "unpaired_electrons": 0, "definition": "The highest point of the lowest path that was found on which the guest can travel without end in at least one direction, counted from the defect's lowest form (a form is a relaxed local minimum), at a fixed charge and spin. As for diffusion in equilibrium, the path needn't pass through that form, though a guest that starts there has to get out of it first. The guest may take a host atom's site while that atom stays beside it (within 3.3 Å for the lowest form, unless the path has a lower one, and about 4.7 Å on the way, or 0.3 Å more in the larger cell). It leaves out the energy to form the defect, and any trapping at others. That path is r²SCAN's, for travel within the (0 0 1) plane. A rough first look in r²SCAN tried the charges +3 and +1. This one was taken as the lowest of those over part of the gap. It needn't be the stable one at a given Fermi level.", "in_every_method": "The structures are r²SCAN's, in fixed supercells on the host's r²SCAN lattice, and the other methods' values are at those. A method shares the doubts of those that it builds on. There is no zero-point, thermal or spin–orbit term, and the two functionals have no added dispersion term. The values are for supercells with no spin polarisation, and a state with opposite moments on two parts of the defect can be lower. A charged cell has a uniform background, and no correction, which would nearly cancel in a barrier.", "check_against_measurements": "Only the two functionals were set against measurements of anything like this defect. The search can miss a lower form or path, which no later method would mend, and a measured barrier can include trapping or be along a harder direction.", "methods": [{"method": "r²SCAN", "program": "dft", "how": "Plane-wave PAW DFT, on the host's r²SCAN lattice, with the supercell fixed and all atoms free. Forms were relaxed from many starts and joined by climbing-image elastic bands, in r²SCAN at 420 eV, in 96 sites with one mean-value k-point. The search then went on from its low forms and hops in 300 sites with one mean-value k-point. In all it took 103 relaxations and 71 bands in r²SCAN. r²SCAN's barrier is from single points on the deciding structures, at 520 eV with 2×2×2 k-points. Those runs were made earlier, and aren't among the times below.", "known_error": "It missed 10 loosely measured barriers of interstitials, most in nitrides, by 0.43 eV on average (at worst 1.15 too low).", "barrier_eV": 1.22}, {"method": "HSE06", "program": "dft", "how": "r²SCAN's value, plus the change from r²SCAN to HSE06 in self-consistent single points, in 96 sites at 520 eV with one mean-value k-point.", "known_error": "With its own structures it did about as well as r²SCAN on those.", "barrier_eV": 1.25}, {"method": "RPA+ on r²SCAN's orbitals", "program": "dft", "how": "r²SCAN's value, plus the change from r²SCAN to exact exchange with random-phase correlation and a local short-range correction, evaluated once on r²SCAN's orbitals. That is for the whole cell of 96 sites at 500 eV, without the cores' correlation, at the one k-point (½, ½, 0).", "known_error": "It wasn't checked on this sort of defect, and was no nearer than r²SCAN to other guests' measured barriers. Another k-point moved its change by up to 0.24 eV in a test with a small gap, and by 0.03 or less in four others.", "barrier_eV": 1.32, "each_run_with_its_scf": ["29.4 minutes on 32 vCPUs, with 29 GiB", "29.6 minutes on 32 vCPUs, with 29 GiB"]}, {"method": "RPA+ on HSE06's orbitals", "program": "dft", "how": "HSE06's value, plus the change from HSE06 to exact exchange with random-phase correlation and a local short-range correction, evaluated once on HSE06's orbitals. That is for the whole cell of 96 sites at 500 eV, without the cores' correlation, at the one k-point (½, ½, 0).", "known_error": "It wasn't checked on this sort of defect, and was no nearer than r²SCAN to other guests' measured barriers. Other k-points moved its change by up to 0.05 eV in five hops in Si and Ge.", "barrier_eV": 1.32, "each_run_with_its_scf": ["40.5 minutes on 32 vCPUs, with 37 GiB", "38.0 minutes on 32 vCPUs, with 37 GiB"]}, {"method": "CCSD(T) embedded in RPA+", "program": "dft", "how": "The value in RPA+ on HSE06's orbitals, plus the change when coupled cluster with singles, doubles and perturbative triples replaces it for 42 electrons on and around 1 Al, 4 N and 1 Ga, in the same cell and at the same k-point. It keeps about 8 to 11 virtual natural orbitals for each occupied one, with an MP2 correction for more. The rest of the crystal stays in RPA+.", "known_error": "It wasn't checked on this sort of defect, and was no nearer than r²SCAN to other guests' measured barriers. A larger region or more virtual orbitals moved it by up to 0.03 eV in five simple closed-shell hops.", "barrier_eV": 1.35, "each_run_with_its_scf_and_rpa": ["67.9 minutes on 32 vCPUs, with 37 GiB", "67.0 minutes on 32 vCPUs, with 37 GiB"]}], "warnings_in_those_runs": {"correlation_precision": "With these settings, the correlated method runs partly below double precision."}, "structures": {"about": "r²SCAN's places in the smaller cell, in Å, of the atoms near the change, at the minimum and then at the saddle, where like atoms are paired by nearness. The saddle needn't lie beside the minimum, so the arrows needn't show a single hop, and an atom's periodic image may be nearer to the guest than the place that is shown. A star marks CCSD(T)'s region.", "unit_cell_ang": [[3.183, 0.0, 0.0], [-1.591, 2.757, 0.0], [0.0, 0.0, 5.183]], "supercell_ang": [[0.0, 0.0, -10.367], [9.549, -5.513, 0.0], [-9.549, -5.513, 0.0]], "atoms": ["Al* 0.00 0.00 0.00 → 1.06 -0.54 0.00", "N* 1.49 0.86 0.78 → 1.60 0.81 1.04", "N* 1.54 -0.89 -1.69 → 1.53 -0.90 -1.71", "N* 0.00 -1.72 0.78 → -0.02 -1.80 0.71", "N* -1.49 0.86 0.78 → -1.56 0.91 0.84", "Ga* 1.72 -1.00 1.61 → 2.05 -0.84 2.06", "Ga 0.00 -2.04 -1.30 → -0.28 -2.06 -1.31", "Ga 1.77 1.02 -1.30 → 1.63 1.09 -1.87", "Ga -1.77 1.02 -1.30 → -1.63 0.92 -1.12", "N 0.00 1.78 -1.69 → -0.07 1.86 -1.79", "N -1.54 -0.89 -1.70 → -1.67 -0.91 -1.79", "Ga 0.00 1.99 1.61 → -0.01 1.85 1.55", "Ga -1.73 -1.00 1.61 → -1.63 -0.92 1.48", "N 3.22 -1.86 0.84 → 3.16 -1.80 0.86", "Ga 3.18 -1.84 -1.11 → 3.24 -1.87 -1.14"]}, "run_times": ["r²SCAN single point, in the DFT code, 2 runs (97 atoms): 11 to 13 s each on 16 vCPUs (AMD EPYC).", "HSE06 single point, in the DFT code, 2 runs (97 atoms): 64 to 68 s each on 16 vCPUs (AMD EPYC).", "RPA+ single point on r²SCAN's orbitals, in the DFT code, 2 runs (97 atoms): 1,767 to 1,780 s each on 32 vCPUs (AMD EPYC).", "RPA+ single point on HSE06's orbitals, in the DFT code, 2 runs (97 atoms): 2,281 to 2,430 s each on 32 vCPUs (AMD EPYC).", "CCSD(T) within RPA+ single point on HSE06's orbitals, in the DFT code, 2 runs (97 atoms): 4,022 to 4,073 s each on 32 vCPUs (AMD EPYC)."]}